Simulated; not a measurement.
{"material": "amorphous Al₂SiO₅", "defect": "Cr in place of Al", "method": "These results are calculated by density functional theory, in the hybrid HSE06 unless a key names another functional. The film is modelled by 6 periodic cells, with no surface, which were chosen from 8 for a low energy, a wide gap and few dangling bonds. First the learned potential PET-MAD-S 1.6 quenched them from the melt at about 70 K/ps, with springs to keep hot anions from pairing. r²SCAN then aged each by keeping whichever of over 100 local disturbances lowered it, and r²SCAN+rVV10 relaxed it to zero stress. Plain r²SCAN then relaxed its atoms once more. Each site is a random Al atom of a cell. The film only relaxes about the defect, and isn't melted or annealed with it, so an impurity that was there during growth may be bonded otherwise. Our plane-wave PAW DFT code relaxed each charge at fixed volume and spin, first in r²SCAN (500 eV) from distorted starts and from the neighbouring charges' structures, and then in HSE06 (450 eV) from the best of those, at the k-point (¼, ¼, ¼), with Γ too for the band edges. Spin–orbit coupling and zero-point motion are left out. Charged cells have Kumagai and Oba's correction, and vertical levels that of Gake et al., both in our own code, with the film's dielectric constants from perturbation theory in r²SCAN, at Γ in one to three of its cells.", "known_error": "In our tests, mostly on vacancies, H and main-group guests in oxides and nitrides, a site's thermodynamic level in HSE06 moved by 0.05 eV in VASP at the same structures (root mean square), by 0.2 in a cell four times as large, and by 0.2 with 60% more starts, which moved a mean of six sites by 0.1. Most hardly moved, and a few by 1 eV or more. Those starts moved HSE06's vertical levels by 0.4 eV, and formation energies in both HSE06 and r²SCAN by 0.2, apart from two sites in Si₃N₄. Where we compared them, HSE06's gaps of such cells lay from about 1.5 eV under measured ones (SiO₂ and AlN) to about 1 over (Nb₂O₅), so whether a level near an edge is in a real film's gap isn't settled.", "check_against_measurements": "In HSE06, eleven vertical levels in amorphous oxides were 0.9 eV from measured absorption, photoemission and detrapping energies (root mean square), which misses our bar of 0.6, though an absorption also has the attraction that these leave out. The error in a change was 1.2 eV, against 2.1 for predicting none. HSE06's thermodynamic levels in two silicate glasses failed against redox potentials in melts: under 80% of pairs were in order, and changes were worse than predicting none. A melt compensates each charge and these cells don't, and the errors follow the defect's charge, by about 1 eV for each unit.", "warnings": ["Some of these results are doubtful; see the notes after them."], "definitions": "A level is the Fermi level at which two relaxed charges are equal in energy, whatever barrier lies between them. A vertical level keeps the atoms of its first charge, and has no attraction between electron and hole. Each method's edges are its own highest filled and lowest empty levels of the same cell with nothing added. They can be tail states, and they and the film's own traps can lie on the miscoordinated atoms that a fast quench leaves. U is the level at which a charge gains an electron less that at which it loses one. It is given only at sites where every carrier is on or beside the defect, and the spin on the Cr changes in both steps with no bond between anions made or broken, so its mean needn't be the difference of the mean levels. A carrier counts as spread if under about half of it lies in a sphere of 15 atoms' volume. So small a cell can't hold a shallow, hydrogen-like state. A state with no unpaired electron is spin-restricted. Each method has its own state of each charge, which is the lowest that it found, except that one with a spread carrier has to be 0.7 eV lower to count, and one with a carrier trapped elsewhere 0.5 eV. Charges that weren't tried can be lower, as the film itself can trap further carriers. A bond is any contact within 0.45 Å of the covalent radii's sum that no third atom bridges at over 80°. Formation energies have the Fermi level at the method's own valence edge, and exchange atoms with bcc Cr and fcc Al. They leave out what the glass itself gained, where undoing the defect shows a gain. If the Cr held all the change, its formal valence would be the charge plus 3. An atom's spin or share is that in its Voronoi cell.", "charges_tried": ["+2", "+1", "0", "−1"], "charges_left_out_as_too_large_for_the_cell": ["+3"], "site": "1 of 6", "place_angstrom": [3.41, 3.93, 8.96], "bonds_of_the_Al_that_was_there_in_r2scan": "O at 1.73, O at 1.82, O at 1.85, O at 1.86, O at 1.92 Å", "the_host_cells_atoms_by_number_of_bonds_in_r2scan": {"Al": {"4": 12, "5": 13, "6": 3}, "O": {"2": 24, "3": 45, "4": 1}, "Si": {"4": 14}}, "structure_before_relaxing_made_from_the_r2scan_host": {"lattice_angstrom": [[10.888, -0.079, 0.118], [-0.082, 11.377, -0.015], [0.118, -0.008, 10.495]], "positions_angstrom": {"Al1": [5.5, 3.49, 6.56], "Al2": [3.25, 6.73, 4.83], "Al3": [6.66, 0.63, 7.4], "Al4": [4.6, 1.28, 4.13], "Al5": [5.58, 9.27, 8.54], "Al6": [2.95, 8.2, 7.09], "Al7": [7.07, 10.8, 4.66], "Al8": [7.32, 7.3, 9.79], "Al9": [5.55, 6.61, 2.05], "Al10": [2.22, 10.09, 4.27], "Al11": [3.29, 8.35, 0.02], "Al12": [9.61, 1.82, 4.29], "Al13": [3.8, 2.05, 1.01], "Al14": [4.62, 9.95, 5.51], "Al15": [9.02, 7.96, 2.28], "Al16": [9.33, 3.24, 0.22], "Al17": [4.74, 3.98, 3.48], "Al18": [0.73, 3.46, 8.5], "Al19": [0.29, 7.69, 0.63], "Al20": [0.45, 5.85, 3.08], "Al21": [9.62, 0.6, 8.81], "Al22": [5.57, 4.76, 10.39], "Al23": [9.42, -0.14, 6.18], "Al24": [1.47, 1.46, 10.24], "Al25": [2.8, 3.67, 5.83], "Al26": [2.96, 6.21, 1.85], "Al27": [4.69, -0.07, 9.98], "O28": [5.91, 11.35, 5.91], "O29": [1.87, 6.25, 0.49], "O30": [9.1, 10.78, 9.96], "O31": [1.72, 8.86, 0.59], "O32": [4.51, 9.3, 7.14], "O33": [0.99, 4.33, 2.47], "O34": [4.35, 5.15, 2.04], "O35": [3.22, 8.73, 5.03], "O36": [10.42, 9.11, 1.55], "O37": [6.43, 4.31, 2.99], "O38": [10.54, 5.6, 7.31], "O39": [1.7, 6.98, 6.1], "O40": [3.65, 11.17, 4.59], "O41": [5.31, 0.79, 0.88], "O42": [8.51, 4.02, 7.63], "O43": [0.67, 11.32, 0.34], "O44": [1.83, 0.62, 6.98], "O45": [5.75, 11.18, 8.64], "O46": [1.2, 3.31, 6.74], "O47": [8.55, 3.14, 4.03], "O48": [3.86, 3.46, 7.25], "O49": [7.46, 1.96, 1.91], "O50": [10.23, 4.3, 9.44], "O51": [8.65, 0.37, 4.58], "O52": [5.95, 7.41, 8.39], "O53": [0.13, 1.73, 8.78], "O54": [10.65, 5.82, 4.75], "O55": [7.1, 9.13, 9.48], "O56": [8.29, 8.26, 0.65], "O57": [6.04, 5.1, 6.8], "O58": [0.31, 7.16, 9.46], "O59": [4.07, 7.54, 1.37], "O60": [4.59, 5.35, 8.96], "O61": [3.29, 0.87, 10.16], "O62": [10.76, 2.5, 0.82], "O63": [1.71, 10.34, 2.67], "O64": [2.11, 6.65, 3.3], "O65": [5.18, 2.76, 5.01], "O66": [10.33, 6.69, 2.04], "O67": [6.23, 6.29, 0.43], "O68": [0.82, 10.29, 5.3], "O69": [8.49, 6.39, 8.93], "O70": [5.0, 6.9, 3.96], "O71": [6.0, 9.29, 4.45], "O72": [4.32, 2.37, 2.73], "O73": [2.09, 2.12, 1.46], "O74": [2.94, 7.51, 8.95], "O75": [10.37, 10.71, 7.55], "O76": [4.47, 9.56, 9.96], "O77": [8.22, 9.8, 5.94], "O78": [1.95, 5.09, 8.53], "O79": [2.09, 2.92, 9.43], "O80": [8.64, 4.15, 1.52], "O81": [7.24, 10.61, 1.37], "O82": [10.53, 1.4, 5.81], "O83": [4.4, 3.42, 10.45], "O84": [9.08, 8.65, 3.85], "O85": [10.01, 7.87, 6.25], "O86": [4.07, 6.78, 6.61], "O87": [3.51, 4.82, 4.71], "O88": [7.44, 7.35, 5.41], "O89": [6.46, 2.4, 7.64], "O90": [2.37, 2.19, 4.96], "O91": [6.1, 0.36, 3.41], "O92": [8.39, 0.65, 7.43], "O93": [6.95, 4.0, 9.73], "O94": [1.82, 9.41, 7.62], "O95": [7.05, 7.41, 2.75], "O96": [10.97, 1.81, 3.29], "O97": [8.54, 2.11, 9.55], "Si98": [5.19, 6.17, 7.63], "Si99": [6.59, 0.62, 1.87], "Si100": [9.37, 5.23, 8.34], "Si101": [0.11, 6.65, 5.99], "Si102": [1.21, 1.78, 6.04], "Si103": [7.61, 3.11, 8.62], "Si104": [8.76, 8.36, 5.39], "Si105": [0.76, 2.8, 2.06], "Si106": [6.39, 7.7, 4.22], "Si107": [1.0, 10.53, 6.9], "Si108": [7.76, 3.45, 2.67], "Si109": [1.74, 6.44, 9.34], "Si110": [7.97, 9.81, 0.13], "Si111": [0.88, 10.13, 1.33], "Cr112": [3.41, 3.93, 8.96]}}, "gap_in_hse06_ev": 5.77, "gap_in_r2scan_ev": 4.63, "levels": [{"charges": "+2/+1", "above_valence_edge_in_hse06_ev": -0.22, "below_conduction_edge_in_hse06_ev": 5.99, "above_valence_edge_in_r2scan_ev": -0.47, "notes_on_hse06": ["Here it lies below the valence edge, so charge +2 is at best metastable."]}, {"charges": "+1/0", "above_valence_edge_in_hse06_ev": 1.24, "below_conduction_edge_in_hse06_ev": 4.53, "above_valence_edge_in_r2scan_ev": 0.88}, {"charges": "0/−1", "above_valence_edge_in_hse06_ev": 4.25, "below_conduction_edge_in_hse06_ev": 1.53, "above_valence_edge_in_r2scan_ev": 3.64}], "vertical_levels": [{"from_charge": "+2", "to_charge": "+1", "above_valence_edge_in_hse06_ev": 1.23, "below_conduction_edge_in_hse06_ev": 4.54}, {"from_charge": "+1", "to_charge": "0", "above_valence_edge_in_hse06_ev": 2.54, "below_conduction_edge_in_hse06_ev": 3.23}, {"from_charge": "0", "to_charge": "+1", "above_valence_edge_in_hse06_ev": 0.0, "below_conduction_edge_in_hse06_ev": 5.78, "notes_on_hse06": ["Here it lies within the valence band."]}, {"from_charge": "0", "to_charge": "−1", "above_valence_edge_in_hse06_ev": 5.68, "below_conduction_edge_in_hse06_ev": 0.09}, {"from_charge": "−1", "to_charge": "0", "above_valence_edge_in_hse06_ev": 2.73, "below_conduction_edge_in_hse06_ev": 3.04}], "u_by_charge_in_hse06_ev": {"+1": 1.46, "0": 3.0}, "states_in_hse06": [{"charge": "+2", "unpaired_electrons": 1, "carriers": "on or beside the defect", "formation_energy_in_r2scan_ev": 2.63, "correction_included_in_hse06_ev": 1.09, "bonds_of_the_added_Cr": "O at 1.67, O at 1.70, O at 1.85, O at 2.00, O at 2.01, O at 2.08 Å", "atoms_with_most_spin": [{"atom": "Cr112", "spin": 1.16}, {"atom": "O60", "spin": -0.13, "from_the_added_atom_angstrom": 1.7, "bonds": "Cr at 1.67, Si at 1.70 Å"}], "other_minima": [{"uncorrected_energy_over_this_in_hse06_ev": -0.32, "unpaired_electrons": 3, "carriers": "some trapped elsewhere in the film"}], "unpaired_electrons_tried_in_either_method": [1, 3], "starts": {"HSE06": 3, "r²SCAN": 17}, "largest_force_ev_per_angstrom": 0.019, "relaxed_positions_of_atoms_that_moved_over_0.15_angstrom": {"Al8": [7.18, 7.12, 9.76], "Al9": [5.31, 6.85, 2.01], "Al11": [3.07, 8.4, -0.01], "Al15": [8.91, 8.08, 2.4], "Al19": [-0.23, 7.94, 0.53], "Al20": [0.44, 6.04, 3.06], "Al22": [5.86, 4.48, 11.24], "Al26": [2.8, 5.87, 1.79], "O29": [2.45, 5.48, 0.06], "O31": [1.44, 8.81, 0.53], "O33": [1.22, 4.64, 2.22], "O36": [10.31, 9.33, 1.78], "O37": [6.36, 3.95, 2.44], "O42": [8.38, 4.03, 7.73], "O47": [8.35, 3.06, 4.01], "O49": [7.67, 1.72, 1.81], "O55": [6.98, 8.94, 9.7], "O56": [8.64, 8.22, 0.57], "O58": [0.35, 6.85, 9.75], "O59": [3.78, 7.43, 1.27], "O60": [4.48, 5.38, 8.77], "O62": [10.93, 2.6, 0.79], "O63": [1.87, 10.28, 2.63], "O66": [10.24, 6.85, 2.11], "O78": [1.89, 5.05, 8.3], "O80": [8.77, 4.02, 1.49], "O81": [7.27, 10.44, 1.4], "O83": [4.44, 3.44, 10.61], "O84": [8.89, 8.79, 3.94], "O93": [6.87, 3.93, 9.92], "O95": [6.97, 7.59, 2.67], "O96": [10.96, 2.37, 3.38], "Si98": [5.19, 6.21, 7.47], "Si99": [6.66, 0.48, 1.87], "Si103": [7.55, 3.1, 8.76], "Si105": [0.86, 3.04, 2.04], "Si108": [7.83, 3.23, 2.52], "Si109": [1.77, 6.29, 9.33], "Cr112": [3.42, 4.19, 9.25]}}, {"charge": "+1", "unpaired_electrons": 2, "carriers": "on or beside the defect", "lowest_of_the_charges_tried_at_fermi_levels": "below 1.24 eV", "formation_energy_in_r2scan_ev": 2.17, "correction_included_in_hse06_ev": 0.34, "bonds_of_the_added_Cr": "O at 1.71, O at 1.82, O at 1.87, O at 1.87, O at 1.96 Å", "atoms_with_most_spin": [{"atom": "Cr112", "spin": 1.96}], "unpaired_electrons_tried_in_either_method": [0, 2], "starts": {"HSE06": 2, "r²SCAN": 13}, "largest_force_ev_per_angstrom": 0.02, "relaxed_positions_of_atoms_that_moved_over_0.15_angstrom": {"Al19": [0.06, 7.82, 0.53], "Al22": [5.55, 4.79, 10.54], "O29": [2.07, 5.98, 0.38], "O34": [4.46, 5.16, 1.93]}}, {"charge": "0", "unpaired_electrons": 3, "carriers": "on or beside the defect", "lowest_of_the_charges_tried_at_fermi_levels": "above 1.24 eV and below 4.25 eV", "formation_energy_in_r2scan_ev": 3.05, "bonds_of_the_added_Cr": "O at 1.79, O at 1.91, O at 1.94, O at 1.95, O at 1.99 Å", "atoms_with_most_spin": [{"atom": "Cr112", "spin": 2.77}], "unpaired_electrons_tried_in_either_method": [1, 3], "starts": {"HSE06": 1, "r²SCAN": 12}, "largest_force_ev_per_angstrom": 0.044, "relaxed_positions_of_atoms_that_moved_over_0.15_angstrom": {"O79": [2.0, 3.01, 9.6]}}, {"charge": "−1", "unpaired_electrons": 4, "carriers": "on or beside the defect", "lowest_of_the_charges_tried_at_fermi_levels": "above 4.25 eV", "formation_energy_in_r2scan_ev": 6.68, "correction_included_in_hse06_ev": 0.2, "bonds_of_the_added_Cr": "O at 1.86, O at 1.97, O at 2.02, O at 2.07, O at 2.19 Å", "atoms_with_most_spin": [{"atom": "Cr112", "spin": 3.61}], "unpaired_electrons_tried_in_either_method": [0, 2, 4], "starts": {"HSE06": 2, "r²SCAN": 15}, "largest_force_ev_per_angstrom": 0.021, "relaxed_positions_of_atoms_that_moved_over_0.15_angstrom": {"Al22": [5.74, 4.7, 10.3], "O60": [4.84, 5.39, 8.92], "O78": [1.79, 5.13, 8.47], "O79": [1.95, 3.04, 9.7], "O83": [4.66, 3.37, 10.63], "O93": [7.17, 4.0, 9.7], "Cr112": [3.41, 4.06, 9.19]}}], "notes_on_the_results": {"warnings": ["HSE06 often shares a hole between two O in silica, as at five of our six sites of Al there, where spin resonance finds it on one."]}}